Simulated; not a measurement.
{"series": "Permittivity and gap: anatase TiO₂ with n times 2 Y for Ti and 1 W for Ti, in the lowest arrangement found, stress-free", "what_changes": "the share", "about": "These values are gathered from the members' own records, and the series may have further members that aren't given here. A pair of members is compared in the methods that have both. The methods disagree on it if two put it in opposite orders, each by more than any stated margin, and it's otherwise too close to tell if one is within that margin. Signs are counted likewise. A percentage is null where the mean size is within the margin. Agreement between methods doesn't show that they're right.", "quantities": [{"quantity": "1000 over the mean static permittivity", "methods_and_checks": [{"for": ["n = 0"], "about": "DFT in VASP at 0 K, in small ordered cells, from structures that the learned potential PET-MAD proposed. Each functional has its own relaxations. A ferroelectric cell's permittivity is that of one frozen domain. So a dopant or strain that makes it more polar can lower it here, and yet raise it at room temperature, by bringing the Curie point nearer. No such permittivity has a check against measurements. Of the checks against measurements that bear on such cells, r²SCAN+rVV10 passed 1 and missed 2, as the members' records say."}, {"for": ["n = 1 in 16 formula units, Ti₁₃Y₂WO₃₂", "n = 1 in 8 formula units, Ti₅Y₂WO₁₆"], "about": "DFT in VASP at 0 K, in small ordered cells, from structures that the learned potential PET-MAD proposed. Each functional has its own relaxations. A ferroelectric cell's permittivity is that of one frozen domain. So a dopant or strain that makes it more polar can lower it here, and yet raise it at room temperature, by bringing the Curie point nearer. No such permittivity has a check against measurements. Of the checks against measurements that bear on such cells, r²SCAN+rVV10 passed 1 and missed 3, as the members' records say. It missed the check of changes with doping and alloying. A doped cell is one arrangement in one shape of cell, either of which can decide the sign of a change."}], "members": [{"member": "n = 0", "r²SCAN+rVV10": 21.0, "PBEsol": 19.3, "LDA": 22.4}, {"member": "n = 1 in 16 formula units, Ti₁₃Y₂WO₃₂", "note": "As the cell repeats, its added W and Y atoms form endless rows of sites under 4 Å apart. By formal charges, its ions' shifts give a polarisation in µC/cm² of 6.9 in r²SCAN+rVV10, 6.9 in PBEsol and 6 in the LDA. Its own record lists a doubt.", "r²SCAN+rVV10": 25.9, "PBEsol": 23.9, "LDA": 25.9}, {"member": "n = 1 in 8 formula units, Ti₅Y₂WO₁₆", "note": "As the cell repeats, its added Y and W atoms form endless sheets of sites under 4 Å apart. By formal charges, its ions' shifts give a polarisation in µC/cm² of 13.7 in r²SCAN+rVV10, 13.6 in PBEsol and 11.5 in the LDA. Its own record lists a doubt.", "r²SCAN+rVV10": 34.8, "PBEsol": 32.9, "LDA": 11.8}], "agreement": {"margin": 0.4, "all methods": {"on_each_member's_sign": {"agree": 3, "disagree": 0}, "on_each_pair's_order": {"agree": 1, "disagree": 2}}, "PBEsol against r²SCAN+rVV10": {"on_each_member's_sign": {"agree": 3, "disagree": 0}, "on_each_pair's_order": {"agree": 3, "disagree": 0}, "mean_difference": -1.87, "mean_absolute_difference_as_percent_of_the_mean_size": 6.9, "mean_absolute_difference_in_changes_between_members_as_percent_of_their_mean_size": 2.2}, "LDA against r²SCAN+rVV10": {"on_each_member's_sign": {"agree": 3, "disagree": 0}, "on_each_pair's_order": {"agree": 1, "disagree": 2}, "mean_difference": -7.2, "mean_absolute_difference_as_percent_of_the_mean_size": 29.9, "mean_absolute_difference_in_changes_between_members_as_percent_of_their_mean_size": 176.8}}}, {"quantity": "the permittivity between fields of ±1 MV/cm along the most polarisable axis", "methods_and_checks": [{"for": ["n = 0"], "about": "DFT in VASP at 0 K, in small ordered cells, from structures that the learned potential PET-MAD proposed. Each functional has its own relaxations. Of the checks against measurements that bear on such cells, r²SCAN+rVV10 passed none and missed 1, as the members' records say."}, {"for": ["n = 1 in 16 formula units, Ti₁₃Y₂WO₃₂", "n = 1 in 8 formula units, Ti₅Y₂WO₁₆"], "about": "DFT in VASP at 0 K, in small ordered cells, from structures that the learned potential PET-MAD proposed. Each functional has its own relaxations. Of the checks against measurements that bear on such cells, r²SCAN+rVV10 passed none and missed 1, as the members' records say. A doped cell is one arrangement in one shape of cell, either of which can decide the sign of a change."}], "members": [{"member": "n = 0", "r²SCAN+rVV10": 57.3, "PBEsol": 62.6, "LDA": 53.1}, {"member": "n = 1 in 16 formula units, Ti₁₃Y₂WO₃₂", "note": "As the cell repeats, its added W and Y atoms form endless rows of sites under 4 Å apart. The field switches it in the LDA. Its own record lists a doubt.", "r²SCAN+rVV10": 48.4, "PBEsol": 52.1, "LDA": 78.0}, {"member": "n = 1 in 8 formula units, Ti₅Y₂WO₁₆", "note": "As the cell repeats, its added Y and W atoms form endless sheets of sites under 4 Å apart. The field switches it in r²SCAN+rVV10 and PBEsol. Its own record lists a doubt.", "r²SCAN+rVV10": 92.4, "PBEsol": 95.5, "LDA": 72.4}], "agreement": {"margin": 2.2, "all methods": {"on_each_member's_sign": {"agree": 3, "disagree": 0}, "on_each_pair's_order": {"agree": 1, "disagree": 2}}, "PBEsol against r²SCAN+rVV10": {"on_each_member's_sign": {"agree": 3, "disagree": 0}, "on_each_pair's_order": {"agree": 3, "disagree": 0}, "mean_difference": 4.03, "mean_absolute_difference_as_percent_of_the_mean_size": 6.1, "mean_absolute_difference_in_changes_between_members_as_percent_of_their_mean_size": 5.0}, "LDA against r²SCAN+rVV10": {"on_each_member's_sign": {"agree": 3, "disagree": 0}, "on_each_pair's_order": {"agree": 1, "disagree": 2}, "mean_difference": 1.8, "mean_absolute_difference_as_percent_of_the_mean_size": 27.2, "mean_absolute_difference_in_changes_between_members_as_percent_of_their_mean_size": 112.7}}}, {"quantity": "the gap, in eV", "methods_and_checks": [{"for": ["n = 0"], "about": "DFT in VASP at 0 K, in small ordered cells, from structures that the learned potential PET-MAD proposed. Each functional has its own relaxations, but for the hybrids and any G₀W₀, which are on the r²SCAN+rVV10 structures. Of the checks against measurements that bear on such cells, HSE06 passed 1 and missed none, as the members' records say."}, {"for": ["n = 1 in 16 formula units, Ti₁₃Y₂WO₃₂", "n = 1 in 8 formula units, Ti₅Y₂WO₁₆"], "about": "DFT in VASP at 0 K, in small ordered cells, from structures that the learned potential PET-MAD proposed. Each functional has its own relaxations, but for the hybrids and any G₀W₀, which are on the r²SCAN+rVV10 structures. Of the checks against measurements that bear on such cells, HSE06 passed 1 and missed none, as the members' records say. A doped cell is one arrangement in one shape of cell, either of which can decide the sign of a change."}], "members": [{"member": "n = 0", "r²SCAN+rVV10": 2.55, "PBEsol": 2.14, "LDA": 2.11, "HSE06": 3.69, "dielectric-dependent hybrid": 3.5, "G₀W₀": 3.91}, {"member": "n = 1 in 16 formula units, Ti₁₃Y₂WO₃₂", "note": "As the cell repeats, its added W and Y atoms form endless rows of sites under 4 Å apart. Its own record lists a doubt.", "r²SCAN+rVV10": 2.54, "PBEsol": 2.16, "LDA": 2.1, "HSE06": 3.66, "dielectric-dependent hybrid": 3.66}, {"member": "n = 1 in 8 formula units, Ti₅Y₂WO₁₆", "note": "As the cell repeats, its added Y and W atoms form endless sheets of sites under 4 Å apart. Its own record lists a doubt.", "r²SCAN+rVV10": 2.82, "PBEsol": 2.46, "LDA": 2.37, "HSE06": 3.96, "dielectric-dependent hybrid": 4.11}], "agreement": {"margin": 0.02, "all methods": {"on_each_member's_sign": {"agree": 3, "disagree": 0}, "on_each_pair's_order": {"agree": 2, "disagree": 1}}, "PBEsol against r²SCAN+rVV10": {"on_each_member's_sign": {"agree": 3, "disagree": 0}, "on_each_pair's_order": {"agree": 2, "disagree": 0, "too_close_to_tell": 1}, "mean_difference": -0.383, "mean_absolute_difference_as_percent_of_the_mean_size": 14.5, "mean_absolute_difference_in_changes_between_members_as_percent_of_their_mean_size": 17.9}, "LDA against r²SCAN+rVV10": {"on_each_member's_sign": {"agree": 3, "disagree": 0}, "on_each_pair's_order": {"agree": 2, "disagree": 0, "too_close_to_tell": 1}, "mean_difference": -0.443, "mean_absolute_difference_as_percent_of_the_mean_size": 16.8, "mean_absolute_difference_in_changes_between_members_as_percent_of_their_mean_size": 3.6}, "HSE06 against r²SCAN+rVV10": {"on_each_member's_sign": {"agree": 3, "disagree": 0}, "on_each_pair's_order": {"agree": 2, "disagree": 0, "too_close_to_tell": 1}, "mean_difference": 1.13, "mean_absolute_difference_as_percent_of_the_mean_size": 43.0, "mean_absolute_difference_in_changes_between_members_as_percent_of_their_mean_size": 7.1}, "dielectric-dependent hybrid against r²SCAN+rVV10": {"on_each_member's_sign": {"agree": 3, "disagree": 0}, "on_each_pair's_order": {"agree": 2, "disagree": 0, "too_close_to_tell": 1}, "mean_difference": 1.12, "mean_absolute_difference_as_percent_of_the_mean_size": 42.5, "mean_absolute_difference_in_changes_between_members_as_percent_of_their_mean_size": 121.4}}}]}